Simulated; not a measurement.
{"formula": "Eu2B5O9Cl", "space_group": "Pnn2", "property": "spontaneous polarisation and its reversal", "method": {"name": "r²SCAN, by the Berry phase along a path from a relaxed non-polar structure, at 0 K", "program": "The DFT code, with our own scripts for that structure, the path, the branch and the barrier", "known_error": "No measurement tests this route's polarisation, but those of 22 ferroelectric phases were typically 28% from the measured ones in our tests."}, "notes": ["The polarisation by this route is the change from the reference, a non-polar structure halfway to the reversed crystal, on the one branch that the Berry phase follows over 11 points of a path from there to the crystal, which are interpolated and not relaxed. It is the charge that this route carries, and one that moves other atoms, or turns whole molecules, can give another size or the opposite sign.", "The reference was relaxed with its symmetry held, and is given with its own axes, origin and order of sites.", "The ideal field comes from the path's steepest slope of the energy against the polarisation, with the whole crystal turning over at once. Real crystals switch at far lower fields, by moving the walls between domains, if they don't break down first.", "References were sought only in the crystal's primitive cell. An antipolar order that needs a larger cell wasn't tried, and could lie far lower, even below the crystal.", "The remaining notes are on the crystal's structure and ground state.", "r²SCAN can make the volume of a compound of divalent Eu 5% too small.", "r²SCAN puts europium's filled 4f states too high, so the real gap may be much wider than r²SCAN's.", "r²SCAN can choose the wrong magnetic order, or give one to a crystal that really has none."], "caution": "Some of these results are doubtful; see the notes after them.", "structure": {"cell": {"a": 11.285, "b": 11.379, "c": 6.507}, "sites": [["Eu", "4c", 0.0496, 0.2475, 0], ["Eu", "4c", 0.2406, 0.4729, 0.3389], ["B", "4c", 0.001, 0.7464, 0.4689], ["B", "4c", 0.1744, 0.7265, 0.696], ["B", "4c", 0.1999, 0.8134, 0.344], ["B", "4c", 0.2204, 0.2074, 0.5274], ["B", "4c", 0.2328, 0.037, 0.3032], ["O", "4c", 0.0462, 0.7134, 0.6536], ["O", "4c", 0.0715, 0.79, 0.3163], ["O", "4c", 0.1167, 0.2686, 0.4264], ["O", "4c", 0.179, 0.7548, 0.9139], ["O", "4c", 0.2088, 0.0777, 0.495], ["O", "4c", 0.228, 0.2209, 0.7477], ["O", "4c", 0.2297, 0.9236, 0.2415], ["O", "4c", 0.2275, 0.8178, 0.5651], ["O", "4c", 0.2363, 0.6149, 0.649], ["Cl", "2a", 0, 0, 0.8934], ["Cl", "2b", 0, 0.5, 0.1437]], "relaxed_in": "r²SCAN", "starting_structure": "a measured one from the Crystallography Open Database"}, "values": {"spontaneous_polarisation_μC_per_cm2": null, "switching_barrier_upper_bound_meV_per_atom": 175, "polar_well_depth_upper_bound_meV_per_atom": 145, "ideal_switching_field_upper_bound_MV_per_cm": 116, "polarisation_by_this_route_μC_per_cm2": 50.6, "its_components_along_the_axes_μC_per_cm2": {"c": 50.6}, "quanta_between_branches_μC_per_cm2": {"c": 12.5}, "shifts_along_the_polarisation_Å": {"Eu1": 0.6, "Eu2": 0.15, "B1": 0.11, "B2": 0.55, "B3": 0.41, "B4": 0.55, "B5": 0.21, "O1": 0.38, "O2": 0.06, "O3": -0.26, "O4": -0.14, "O5": 0.5, "O6": -0.27, "O7": -0.11, "O8": -0.31, "O9": 0.14, "Cl1": 0.2, "Cl2": 0.21}, "reference_band_gap_eV": 0.48, "reference_energy_above_the_crystal_meV_per_atom": 145, "reference_structure": {"space_group": "P-4n2", "cell": {"a": 10.928, "c": 7.842}, "sites": [["Eu", "8i", 0.0486, 0.266, 0.0457], ["B", "4f", 0.3016, 0.1984, 0.25], ["B", "8i", 0.008, 0.7557, 0.5907], ["B", "8i", 0.1906, 0.7777, 0.4192], ["O", "4f", 0.2165, 0.2835, 0.25], ["O", "8i", 0.0636, 0.793, 0.4445], ["O", "8i", 0.0714, 0.7212, 0.7338], ["O", "8i", 0.1159, 0.2591, 0.6042], ["O", "8i", 0.1718, 0.7486, 0.0728], ["Cl", "2a", 0, 0, 0], ["Cl", "2c", 0, 0.5, 0.25]]}}, "ground_state": {"method": "r²SCAN", "program": "dft", "energy_above_hull_meV_per_atom": 0, "magnetic_order": "ferromagnetic"}, "notes_on_the_results": {"notes": ["The polarisation is given as this route's and not as the crystal's, since the route breaks covalent bonds of B and O, and so doesn't show that a field could reverse the crystal.", "The shifts of the crystal's sites run from the reference to the crystal, and are measured from the mean of the O atoms. The largest shift in any direction is 0.80 Å, of O.", "The path has a hump, 54% of the way from the crystal to the reference. It may be far smaller or absent on a better path, and another route could be easier. Without the hump, the barrier would be the reference's own height.", "The path has a gap at every point that was calculated.", "Another reference, in space group Pnna, lies 288 meV per atom above the crystal. Its unrelaxed path's barrier is 288 meV per atom. By that route the polarisation would be 30.5 μC/cm² along −c, since other atoms end in other places, and so more or less charge is carried across the crystal.", "Another reference, in space group Pnna, lies 334 meV per atom above the crystal. Its unrelaxed path's barrier is 440 meV per atom. By that route the polarisation would be 69.3 μC/cm² along +c, since other atoms end in other places, and so more or less charge is carried across the crystal.", "Another reference, in space group P-4n2, lies 199 meV per atom above the crystal. It gives no polarisation, since the electrons' state and its Berry phase couldn't be followed smoothly to it."]}, "run_times": {"this_property": ["r²SCAN relaxation, 10 runs (68 atoms, spin-polarised): from 31 s (24 k-points, 2 steps) to 2.9 min (12 k-points, 18 steps) on 16 vCPUs (AMD EPYC), summing to 15 min.", "r²SCAN single point, 5 runs (68 atoms, 54 k-points, spin-polarised): 62 to 99 s each on 16 vCPUs (AMD EPYC), summing to 6.4 min.", "r²SCAN single point with band energies, 8 runs (68 atoms, 54 k-points, spin-polarised): from 57 s (bands at 4 k-points) to 4.7 min (bands at 58 k-points) on 16 vCPUs (AMD EPYC), summing to 22 min.", "r²SCAN single point with Berry-phase polarisation, 55 runs (68 atoms, 36 k-points, spin-polarised): 46 s to 2.9 min each on 16 vCPUs, summing to 66 min.", "Together these used 29 vCPU-hours."]}}